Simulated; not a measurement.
{"formula": "BaSiO3", "space_group": "P2_12_12_1", "property": "shifts of the vibrations at Γ with pressure", "method": {"name": "harmonic modes at Γ, from force constants by perturbation theory in r²SCAN, in cells with 2% less and more volume, with the shape and atoms relaxed", "program": "The DFT code, with our own scripts for the modes and their slopes", "known_error": "In our tests on 14 insulators without moments, half of 62 measured slopes, all under 10 cm⁻¹ per GPa, were met within 0.4, and nine in ten within 1.1."}, "notes": ["A Grüneisen parameter is −d ln ν/d ln V, and a slope is that times the frequency over the bulk modulus, both at zero pressure and 0 K.", "Under 50 cm⁻¹ neither a Grüneisen parameter nor a slope counts as a value, since a small error in the forces can change them much.", "In our tests, two codes' Grüneisen parameters differed by up to 0.15 for lines above 170 cm⁻¹, and mostly by up to 0.4 for those from 90 to 150, and none under 90 was compared. For a line near 90 cm⁻¹ that pressure softens fast, they were −5.9 and −4.4.", "Polar modes are taken at their transverse frequencies.", "The remaining notes are on the crystal's structure and ground state.", "A real form can lie above another if it is made at high pressure or temperature. DFT can also misrank two forms, as r²SCAN puts rutile above anatase, and hcp Co above bcc.", "The gap in r²SCAN is typically 20 to 30% too narrow, by our tests."], "values": {"highest_mode_slope_cm-1_per_GPa": 2.4, "highest_mode_gruneisen_parameter": 0.14, "least_gruneisen_parameter_of_modes_from_50_cm-1": -0.8, "modes": [{"frequency_cm-1": 41, "symmetry": "B1", "allowed_in": "Raman and infrared", "gruneisen_parameter": null, "slope_cm-1_per_GPa": null, "kinetic_energy_and_motion": "Ba 59%, O 26%"}, {"frequency_cm-1": 51, "symmetry": "A", "allowed_in": "Raman", "gruneisen_parameter": -0.2, "slope_cm-1_per_GPa": -0.1, "kinetic_energy_and_motion": "Ba 69%, O 19%"}, {"frequency_cm-1": 52, "symmetry": "B2", "allowed_in": "Raman and infrared", "gruneisen_parameter": 0.9, "slope_cm-1_per_GPa": 0.8, "kinetic_energy_and_motion": "Ba 63%, O 36%"}, {"frequency_cm-1": 63, "symmetry": "A", "allowed_in": "Raman", "gruneisen_parameter": 0.8, "slope_cm-1_per_GPa": 0.8, "kinetic_energy_and_motion": "Ba 81%, O 15%"}, {"frequency_cm-1": 70, "symmetry": "B1", "allowed_in": "Raman and infrared", "gruneisen_parameter": 2.4, "slope_cm-1_per_GPa": 2.8, "kinetic_energy_and_motion": "Ba 86%"}, {"frequency_cm-1": 71, "symmetry": "B3", "allowed_in": "Raman and infrared", "gruneisen_parameter": -0.8, "slope_cm-1_per_GPa": -0.9, "kinetic_energy_and_motion": "Ba 74%, O 21%"}, {"frequency_cm-1": 81, "symmetry": "A", "allowed_in": "Raman", "gruneisen_parameter": 1.9, "slope_cm-1_per_GPa": 2.5, "kinetic_energy_and_motion": "Ba 82%, O 17%"}, {"frequency_cm-1": 85, "symmetry": "B2", "allowed_in": "Raman and infrared", "gruneisen_parameter": 2.1, "slope_cm-1_per_GPa": 3.0, "kinetic_energy_and_motion": "Ba 97%"}, {"frequency_cm-1": 99, "symmetry": "B1", "allowed_in": "Raman and infrared", "gruneisen_parameter": 1.0, "slope_cm-1_per_GPa": 1.7, "kinetic_energy_and_motion": "O 56%, Ba 30%"}, {"frequency_cm-1": 107, "symmetry": "B3", "allowed_in": "Raman and infrared", "gruneisen_parameter": 1.7, "slope_cm-1_per_GPa": 3.1, "kinetic_energy_and_motion": "Ba 72%, O 20%"}, {"frequency_cm-1": 118, "symmetry": "A", "allowed_in": "Raman", "gruneisen_parameter": 4.0, "slope_cm-1_per_GPa": 7.9, "kinetic_energy_and_motion": "O 48%, Ba 28%, Si 25%"}, {"frequency_cm-1": 122, "symmetry": "B3", "allowed_in": "Raman and infrared", "gruneisen_parameter": 3.2, "slope_cm-1_per_GPa": 6.7, "kinetic_energy_and_motion": "Ba 43%, O 41%, Si 16%"}, {"frequency_cm-1": 127, "symmetry": "B2", "allowed_in": "Raman and infrared", "gruneisen_parameter": 1.8, "slope_cm-1_per_GPa": 3.9, "kinetic_energy_and_motion": "O 55%, Ba 29%, Si 16%"}, {"frequency_cm-1": 132, "symmetry": "B3", "allowed_in": "Raman and infrared", "gruneisen_parameter": 0.9, "slope_cm-1_per_GPa": 2.0, "kinetic_energy_and_motion": "O 57%, Ba 33%"}, {"frequency_cm-1": 143, "symmetry": "B1", "allowed_in": "Raman and infrared", "gruneisen_parameter": 2.1, "slope_cm-1_per_GPa": 5.0, "kinetic_energy_and_motion": "Ba 48%, O 39%"}, {"frequency_cm-1": 148, "symmetry": "A", "allowed_in": "Raman", "gruneisen_parameter": 0.6, "slope_cm-1_per_GPa": 1.4, "kinetic_energy_and_motion": "O 62%, Ba 26%"}, {"frequency_cm-1": 152, "symmetry": "B2", "allowed_in": "Raman and infrared", "gruneisen_parameter": 0.4, "slope_cm-1_per_GPa": 1.1, "kinetic_energy_and_motion": "O 47%, Si 30%, Ba 24%"}, {"frequency_cm-1": 174, "symmetry": "B2", "allowed_in": "Raman and infrared", "gruneisen_parameter": 2.32, "slope_cm-1_per_GPa": 6.8, "kinetic_energy_and_motion": "O 64%, Ba 21%, Si 15%"}, {"frequency_cm-1": 180, "symmetry": "A", "allowed_in": "Raman", "gruneisen_parameter": 2.36, "slope_cm-1_per_GPa": 7.1, "kinetic_energy_and_motion": "O 89%"}, {"frequency_cm-1": 185, "symmetry": "B3", "allowed_in": "Raman and infrared", "gruneisen_parameter": 2.55, "slope_cm-1_per_GPa": 7.9, "kinetic_energy_and_motion": "O 95%"}, {"frequency_cm-1": 195, "symmetry": "B1", "allowed_in": "Raman and infrared", "gruneisen_parameter": 1.79, "slope_cm-1_per_GPa": 5.8, "kinetic_energy_and_motion": "O 81%"}, {"frequency_cm-1": 225, "symmetry": "A", "allowed_in": "Raman", "gruneisen_parameter": 1.29, "slope_cm-1_per_GPa": 4.9, "kinetic_energy_and_motion": "O 79%, Si 16%"}, {"frequency_cm-1": 256, "symmetry": "B1", "allowed_in": "Raman and infrared", "gruneisen_parameter": 0.96, "slope_cm-1_per_GPa": 4.1, "kinetic_energy_and_motion": "O 90%"}, {"frequency_cm-1": 257, "symmetry": "B3", "allowed_in": "Raman and infrared", "gruneisen_parameter": 0.97, "slope_cm-1_per_GPa": 4.2, "kinetic_energy_and_motion": "O 74%, Si 18%"}, {"frequency_cm-1": 257, "symmetry": "B2", "allowed_in": "Raman and infrared", "gruneisen_parameter": 0.96, "slope_cm-1_per_GPa": 4.2, "kinetic_energy_and_motion": "O 92%"}, {"frequency_cm-1": 301, "symmetry": "B2", "allowed_in": "Raman and infrared", "gruneisen_parameter": 1.04, "slope_cm-1_per_GPa": 5.3, "kinetic_energy_and_motion": "O 95%"}, {"frequency_cm-1": 308, "symmetry": "B1", "allowed_in": "Raman and infrared", "gruneisen_parameter": 1.07, "slope_cm-1_per_GPa": 5.5, "kinetic_energy_and_motion": "O 95%"}, {"frequency_cm-1": 357, "symmetry": "A", "allowed_in": "Raman", "gruneisen_parameter": 0.48, "slope_cm-1_per_GPa": 2.9, "kinetic_energy_and_motion": "O 92%"}, {"frequency_cm-1": 358, "symmetry": "B3", "allowed_in": "Raman and infrared", "gruneisen_parameter": 0.49, "slope_cm-1_per_GPa": 2.9, "kinetic_energy_and_motion": "O 91%"}, {"frequency_cm-1": 392, "symmetry": "A", "allowed_in": "Raman", "gruneisen_parameter": 0.64, "slope_cm-1_per_GPa": 4.2, "kinetic_energy_and_motion": "O 92%"}, {"frequency_cm-1": 395, "symmetry": "B1", "allowed_in": "Raman and infrared", "gruneisen_parameter": 0.37, "slope_cm-1_per_GPa": 2.4, "kinetic_energy_and_motion": "O 87%"}, {"frequency_cm-1": 402, "symmetry": "B3", "allowed_in": "Raman and infrared", "gruneisen_parameter": 0.57, "slope_cm-1_per_GPa": 3.9, "kinetic_energy_and_motion": "O 88%"}, {"frequency_cm-1": 407, "symmetry": "A", "allowed_in": "Raman", "gruneisen_parameter": 0.28, "slope_cm-1_per_GPa": 1.9, "kinetic_energy_and_motion": "O 68%, Si 31%"}, {"frequency_cm-1": 407, "symmetry": "B2", "allowed_in": "Raman and infrared", "gruneisen_parameter": 0.38, "slope_cm-1_per_GPa": 2.6, "kinetic_energy_and_motion": "O 94%"}, {"frequency_cm-1": 412, "symmetry": "B3", "allowed_in": "Raman and infrared", "gruneisen_parameter": 0.39, "slope_cm-1_per_GPa": 2.7, "kinetic_energy_and_motion": "O 65%, Si 34%"}, {"frequency_cm-1": 488, "symmetry": "A", "allowed_in": "Raman", "gruneisen_parameter": 0.22, "slope_cm-1_per_GPa": 1.8, "kinetic_energy_and_motion": "O 59%, Si 41%"}, {"frequency_cm-1": 498, "symmetry": "B3", "allowed_in": "Raman and infrared", "gruneisen_parameter": 0.36, "slope_cm-1_per_GPa": 3.0, "kinetic_energy_and_motion": "O 66%, Si 33%"}, {"frequency_cm-1": 516, "symmetry": "B2", "allowed_in": "Raman and infrared", "gruneisen_parameter": 0.24, "slope_cm-1_per_GPa": 2.0, "kinetic_energy_and_motion": "O 79%, Si 21%"}, {"frequency_cm-1": 522, "symmetry": "B1", "allowed_in": "Raman and infrared", "gruneisen_parameter": 0.27, "slope_cm-1_per_GPa": 2.4, "kinetic_energy_and_motion": "O 79%, Si 20%"}, {"frequency_cm-1": 530, "symmetry": "B1", "allowed_in": "Raman and infrared", "gruneisen_parameter": 0.07, "slope_cm-1_per_GPa": 0.6, "kinetic_energy_and_motion": "O 57%, Si 43%"}, {"frequency_cm-1": 534, "symmetry": "B2", "allowed_in": "Raman and infrared", "gruneisen_parameter": 0.04, "slope_cm-1_per_GPa": 0.4, "kinetic_energy_and_motion": "O 57%, Si 43%"}, {"frequency_cm-1": 594, "symmetry": "A", "allowed_in": "Raman", "gruneisen_parameter": 0.48, "slope_cm-1_per_GPa": 4.8, "kinetic_energy_and_motion": "O 61%, Si 39%"}, {"frequency_cm-1": 597, "symmetry": "B3", "allowed_in": "Raman and infrared", "gruneisen_parameter": 0.48, "slope_cm-1_per_GPa": 4.8, "kinetic_energy_and_motion": "O 61%, Si 39%"}, {"frequency_cm-1": 734, "symmetry": "B1", "allowed_in": "Raman and infrared", "gruneisen_parameter": 0.41, "slope_cm-1_per_GPa": 5.1, "kinetic_energy_and_motion": "Si 60%, O 40%; stretches Si–O"}, {"frequency_cm-1": 743, "symmetry": "B2", "allowed_in": "Raman and infrared", "gruneisen_parameter": 0.43, "slope_cm-1_per_GPa": 5.4, "kinetic_energy_and_motion": "Si 55%, O 45%; stretches Si–O"}, {"frequency_cm-1": 889, "symmetry": "B1", "allowed_in": "Raman and infrared", "gruneisen_parameter": 0.37, "slope_cm-1_per_GPa": 5.5, "kinetic_energy_and_motion": "O 86%; stretches Si–O"}, {"frequency_cm-1": 890, "symmetry": "A", "allowed_in": "Raman", "gruneisen_parameter": 0.1, "slope_cm-1_per_GPa": 1.6, "kinetic_energy_and_motion": "O 81%, Si 19%; stretches Si–O"}, {"frequency_cm-1": 890, "symmetry": "B3", "allowed_in": "Raman and infrared", "gruneisen_parameter": 0.1, "slope_cm-1_per_GPa": 1.6, "kinetic_energy_and_motion": "O 81%, Si 19%; stretches Si–O"}, {"frequency_cm-1": 902, "symmetry": "B2", "allowed_in": "Raman and infrared", "gruneisen_parameter": 0.28, "slope_cm-1_per_GPa": 4.2, "kinetic_energy_and_motion": "O 93%; stretches Si–O"}, {"frequency_cm-1": 963, "symmetry": "A", "allowed_in": "Raman", "gruneisen_parameter": 0.33, "slope_cm-1_per_GPa": 5.3, "kinetic_energy_and_motion": "O 66%, Si 34%; stretches Si–O"}, {"frequency_cm-1": 966, "symmetry": "B3", "allowed_in": "Raman and infrared", "gruneisen_parameter": 0.35, "slope_cm-1_per_GPa": 5.7, "kinetic_energy_and_motion": "O 66%, Si 34%; stretches Si–O"}, {"frequency_cm-1": 978, "symmetry": "B1", "allowed_in": "Raman and infrared", "gruneisen_parameter": 0.02, "slope_cm-1_per_GPa": 0.2, "kinetic_energy_and_motion": "O 77%, Si 23%; stretches Si–O"}, {"frequency_cm-1": 991, "symmetry": "B2", "allowed_in": "Raman and infrared", "gruneisen_parameter": 0.35, "slope_cm-1_per_GPa": 5.8, "kinetic_energy_and_motion": "O 58%, Si 42%; stretches Si–O"}, {"frequency_cm-1": 998, "symmetry": "A", "allowed_in": "Raman", "gruneisen_parameter": 0.36, "slope_cm-1_per_GPa": 6.0, "kinetic_energy_and_motion": "O 52%, Si 48%; stretches Si–O"}, {"frequency_cm-1": 1005, "symmetry": "B1", "allowed_in": "Raman and infrared", "gruneisen_parameter": 0.39, "slope_cm-1_per_GPa": 6.6, "kinetic_energy_and_motion": "O 52%, Si 48%; stretches Si–O"}, {"frequency_cm-1": 1015, "symmetry": "B3", "allowed_in": "Raman and infrared", "gruneisen_parameter": 0.32, "slope_cm-1_per_GPa": 5.5, "kinetic_energy_and_motion": "O 53%, Si 47%; stretches Si–O"}, {"frequency_cm-1": 1037, "symmetry": "B2", "allowed_in": "Raman and infrared", "gruneisen_parameter": 0.14, "slope_cm-1_per_GPa": 2.4, "kinetic_energy_and_motion": "O 61%, Si 39%; stretches Si–O"}], "bulk_modulus_GPa": 60, "percent_change_of_axes_for_1_percent_of_volume": {"a": 0.24, "b": 0.26, "c": 0.51}}, "structure": {"cell": {"a": 4.589, "b": 5.618, "c": 12.475}, "sites": [["Ba", "4a", 0.229, 0.1867, 0.1426], ["Si", "4a", 0.1759, 0.8004, 0.9266], ["O", "4a", 0.1771, 0.2794, 0.5434], ["O", "4a", 0.2408, 0.0762, 0.904], ["O", "4a", 0.2436, 0.6141, 0.8329]], "relaxed_in": "r²SCAN", "starting_structure": "a calculated one from the Materials Project"}, "ground_state": {"method": "r²SCAN", "program": "dft", "energy_above_hull_meV_per_atom": 15, "magnetic_order": "none"}, "notes_on_the_results": {"notes": ["A separate calculation of its harmonic spectrum, by frozen waves, found no imaginary mode at its own wavevectors.", "The remaining notes are on the crystal's structure and ground state.", "The crystal lies 15 meV per atom above another structure of this formula, one from the Materials Project in space group C2/c."]}, "run_times": {"this_property": ["r²SCAN relaxation in a fixed cell, 6 runs (20 atoms, 120 k-points): from 11 s (1 step) to 29 s (5 steps) on 16 vCPUs (AMD EPYC), summing to 2.1 min.", "r²SCAN DFPT Γ-point phonons with their ground state, 3 runs (20 atoms, 32 k-points): 31 to 39 s each on 16 vCPUs (AMD EPYC), summing to 1.8 min.", "Together these used 62 vCPU-minutes."]}}